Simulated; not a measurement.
{"reaction": "CuCp(NCMe) → CuCp + MeCN", "what": "Loss of NCMe from (acetonitrile)(cyclopentadienyl)copper as a neutral molecule, in the gas", "ligands": {"Cp": "cyclopentadienyl", "NCMe": "acetonitrile"}, "about": "Each species is calculated as one uncharged molecule in vacuum, in its lowest form found, whatever its form in a real solid, liquid or vapour. Molecules are chosen to fill series, and some have never been made.", "series": ["Loss of L from CuCpL as a neutral molecule, in the gas", "Loss of NCMe from Cu(NCMe)Z as a neutral molecule, in the gas"], "method": {"program": "Our DFT code, in Gaussian basis sets, with all electrons and scalar relativity (X2C).", "structures": "Shapes, conformers and spins were searched with the learned potential OrbMol-v2. The lowest few of each spin were then relaxed in PBE0-D3(BJ), which also gave the harmonic vibrations. That used x2c-TZVPPall on C and H, and the energies' basis on other atoms.", "energies": "Single points on those structures, each with a search for lower electronic states, in x2c-TZVPPall (quadruple zeta from K on) with added diffuse functions, and with no counterpoise correction. Open shells are unrestricted, and so is a singlet where that lowers it. Each species has the spin that is lowest in ωB97M-V, which is the main method. ωB97M(2) is a double hybrid. Its second-order term can fail badly for a partly filled d shell, above all in the first row.", "CCSD(T)": "On restricted Hartree–Fock orbitals, in x2c-TZVPPall, plus MP2's change on going to x2c-QZVPPall with added diffuse functions. Hf to Hg instead have cc-pwCVTZ-PP and cc-pwCVQZ-PP, with core potentials. The valence is correlated, with any shells just under it, and the rest is frozen. It isn't extrapolated to a complete basis.", "ωB97M-V in PySCF": "A repeat in a second code, PySCF, on the same structures, in def2-TZVPPD, which has core potentials beyond Kr and otherwise no relativity.", "thermal_terms": "An ideal gas at 1 bar, of rigid rotors with PBE0-D3(BJ)'s unscaled harmonic vibrations. The entropy of modes under about 100 cm⁻¹ is damped by Grimme's formula. Only one conformer counts, so entropies and free energies of floppy molecules are rough. All the methods share these terms, and the spin–orbit shift.", "charges_and_bond_orders": "Intrinsic charges and spin populations come from our DFT code's own form of intrinsic atomic orbitals, and bond orders are Wiberg–Mayer indices in similar orbitals.", "spin_orbit_coupling": "Only degenerate radicals' first-order lowering is counted, from their PBE0 orbitals, or for a free atom from our DFT code's built-in PBE atom."}, "check_against_measurements": "On 25 measured binding enthalpies of neutral ligands (mostly CO on transition metals, and amines and ethers on group 13), ωB97M-V is off by a mean of 13 kJ/mol (12%), and misses the marks that were set beforehand. Its changes between like molecules are 52% off, and 23 of the 27 clear ones have the right sign. The other methods' mean errors are PBE0-D3(BJ) 14% (a miss), r²SCAN-D4 17% (a miss), ωB97M(2) 27% (a miss), CCSD(T) 9.9% on 18. CCSD(T)'s leaves out 2 cases with a free Cu atom or opposed spins, withheld by a rule made after this check showed that such values can be far off.", "check_of_the_search": "Of 139 random reactions that were searched again, with 2.5 times the effort and other random starts, 0 of 263 species and 2 of 32 saddles came out over 4 kJ/mol lower. The largest fall in a barrier was 41 kJ/mol (13%). The reaction enthalpies moved by a mean of 0.1 kJ/mol (0.04%). That leaves out 1 whose repeat hadn't ended.", "doubts": ["Some of these results are doubtful; see the notes after them."], "products_less_reactants": {"enthalpy_at_298_K_kJ_per_mol": {"ωB97M-V": 133.9, "PBE0-D3(BJ)": 153.5, "r²SCAN-D4": 188.6, "ωB97M(2)": 169.3, "CCSD(T)": 162.1, "ωB97M-V in PySCF": 123.6}, "agreement": "The 6 values agree on its sign. They span 65 kJ/mol, or 49% of ωB97M-V's.", "its_parts_kJ_per_mol": {"ωB97M-V electronic energy": 140.3, "spin–orbit shift": 0.0, "PBE0-D3(BJ) zero-point energy": -5.3, "heating to 298 K": -1.1}, "PBE0-D3(BJ)_entropy_at_298_K_J_per_mol_K": 136, "ωB97M-V_Gibbs_energy_at_1_bar_kJ_per_mol": {"298 K": 94, "500 K": 63, "700 K": 34}, "D3(BJ)_dispersion's_part_of_PBE0's_value_kJ_per_mol": 6.5}, "the_broken_bond_in_PBE0-D3(BJ)": {"ligand": "NCMe", "distances_Å": {"Cu–N": 1.807}, "bond_order": 0.46, "relaxed_force_constant_N_per_m": 217, "ligand's_intrinsic_charge_e": 0.03, "ligand's_Bader_charge_e": -0.03, "electronic_energy_to_part_the_unrelaxed_fragments_kJ_per_mol": 161, "their_relaxation_afterwards_kJ_per_mol": {"the rest": -2, "the ligand": 0}}, "ceilings_on_the_rate": {"method": "A rough ceiling, as no path was searched: the equilibrium constant, times the rate at which the two products would rejoin if every collision of hard spheres 5 Å across did so, and at most kT/h. A barrier to rejoining, a change of spin or the need to line up makes the real rate lower, perhaps by powers of ten. It's the forward rate alone, in the high-pressure limit, so a small molecule at a reactor's pressure can be far slower, and a surface far faster. The rates aren't checked against measurements, and an error of 10 kJ/mol changes one 8-fold at 300 °C. The methods share their entropies, whose error can be tenfold too, and isn't in the spread.", "200 °C": {"log10_of_the_rate_per_s": {"ωB97M-V": 2.4, "PBE0-D3(BJ)": 0.2, "r²SCAN-D4": -3.6, "ωB97M(2)": -1.5, "CCSD(T)": -0.7}, "spread_across_methods_in_powers_of_ten": 6.0, "in_ωB97M-V": {"set_by": "the products' parting", "ΔH_kJ_per_mol": 131, "log10_of_the_prefactor_of_exp(−ΔH/RT)_per_s": 16.9}}, "300 °C": {"log10_of_the_rate_per_s": {"ωB97M-V": 5.0, "PBE0-D3(BJ)": 3.2, "r²SCAN-D4": 0.0, "ωB97M(2)": 1.8, "CCSD(T)": 2.4}, "spread_across_methods_in_powers_of_ten": 5.0, "in_ωB97M-V": {"set_by": "the products' parting", "ΔH_kJ_per_mol": 130, "log10_of_the_prefactor_of_exp(−ΔH/RT)_per_s": 16.8}}, "400 °C": {"log10_of_the_rate_per_s": {"ωB97M-V": 6.8, "PBE0-D3(BJ)": 5.3, "r²SCAN-D4": 2.6, "ωB97M(2)": 4.1, "CCSD(T)": 4.6}, "spread_across_methods_in_powers_of_ten": 4.2, "in_ωB97M-V": {"set_by": "the products' parting", "ΔH_kJ_per_mol": 128, "log10_of_the_prefactor_of_exp(−ΔH/RT)_per_s": 16.8}}}, "species": [{"species": "CuCp(NCMe)", "name": "(acetonitrile)(cyclopentadienyl)copper", "formula": "C7H8CuN", "spin": "singlet", "starts_relaxed": {"by the learned potential": 48, "by DFT, until clearly higher": 1}, "in_PBE0-D3(BJ)": {"bonds_to_the_centre": [{"ligand": "Cp", "count": 1, "binds": "by 5 of its 5 possible donor atoms", "distances_Å": {"Cu–C": [2.195, 2.196, 2.196, 2.197, 2.198]}, "sum_of_those_bonds'_orders": 0.5, "ligand's_intrinsic_charge_e": -0.88}, {"ligand": "NCMe", "count": 1, "distances_Å": {"Cu–N": 1.807}, "bond_order": 0.46, "relaxed_force_constant_N_per_m": 217, "ligand's_intrinsic_charge_e": 0.03}], "angles_degrees": {"Cp–Cu–N": [180]}, "centre's_charge_e": {"intrinsic": 0.84, "Bader": 0.61}, "dipole_moment_D": 7.48, "highest_filled_level_eV": -5.16, "orbital_gap_eV": 4.5, "zero_point_energy_kJ_per_mol": 340.9, "entropy_at_298_K_J_per_mol_K": 410, "strongest_harmonic_infrared_bands_[cm⁻¹,km/mol]": [[780, 149], [991, 31], [1026, 46], [1459, 23], [2385, 134]], "atoms_Å": "Cu 0.000 0.000 0.000; C -1.023 -1.918 0.315; C 0.182 -2.151 -0.397; C 1.263 -1.745 0.426; C 0.727 -1.261 1.647; C -0.686 -1.368 1.578; H -2.019 -2.141 -0.034; H 0.262 -2.585 -1.382; H 2.310 -1.815 0.177; H 1.295 -0.896 2.489; H -1.381 -1.101 2.359; C -0.229 4.050 -1.705; C -0.153 2.721 -1.146; N -0.093 1.664 -0.700; H 0.076 4.788 -0.961; H 0.429 4.130 -2.571; H -1.252 4.267 -2.017"}}, {"species": "CuCp", "name": "(cyclopentadienyl)copper", "formula": "C5H5Cu", "spin": "singlet", "spins_tried": ["singlet", "triplet"], "starts_relaxed": {"by the learned potential": 30, "by DFT, until clearly higher": 2}, "in_PBE0-D3(BJ)": {"bonds_to_the_centre": [{"ligand": "Cp", "count": 1, "binds": "by 5 of its 5 possible donor atoms", "distances_Å": {"Cu–C": [2.158, 2.158, 2.158, 2.159, 2.159]}, "sum_of_those_bonds'_orders": 0.66, "ligand's_intrinsic_charge_e": -0.9}], "centre's_charge_e": {"intrinsic": 0.89, "Bader": 0.54}, "dipole_moment_D": 2.35, "highest_filled_level_eV": -5.68, "orbital_gap_eV": 3.53, "zero_point_energy_kJ_per_mol": 216.4, "entropy_at_298_K_J_per_mol_K": 303, "strongest_harmonic_infrared_bands_[cm⁻¹,km/mol]": [[305, 9], [762, 11], [784, 159], [1019, 61], [3254, 8]], "atoms_Å": "Cu 0.000 0.000 0.000; C 1.941 -0.126 0.936; C 1.049 -1.031 1.579; C 0.610 -1.978 0.611; C 1.230 -1.658 -0.630; C 2.053 -0.514 -0.429; H 2.477 0.681 1.412; H 0.791 -1.030 2.627; H -0.038 -2.820 0.797; H 1.134 -2.216 -1.549; H 2.689 -0.052 -1.169"}}, {"species": "MeCN", "name": "acetonitrile", "formula": "C2H3N", "smiles": "CC#N", "spin": "singlet"}], "notes_on_the_results": {"doubts": ["ωB97M-V's reaction energy is 28 kJ/mol below CCSD(T)'s 169 (both electronic), so the main value is unsure."]}, "run_times": ["search over shapes, conformers and spins, with the learned potential OrbMol-v2, 3 runs (6 to 17 atoms): 12 to 83 s each on 4 vCPUs (AMD EPYC).", "PBE0-D3(BJ) relaxations and vibrations, in our DFT code (17 atoms): 154 s on 8 vCPUs (AMD EPYC).", "single points in four functionals, with PBE0's charges and bond orders, in our DFT code (17 atoms): 115 s on 8 vCPUs (AMD EPYC).", "PBE0-D3(BJ) relaxations and vibrations, in our DFT code, 2 runs (6 to 11 atoms): 22 to 204 s each on 4 vCPUs (AMD EPYC).", "single points in four functionals, with PBE0's charges and bond orders, in our DFT code, 2 runs (6 to 11 atoms): 14 to 638 s each on 4 vCPUs (AMD EPYC).", "CCSD(T) in a triple-zeta basis, and MP2 in a quadruple-zeta one, in our DFT code, 2 runs (11 to 17 atoms): 72 to 569 s each on 16 vCPUs (AMD EPYC).", "CCSD(T) in a triple-zeta basis, and MP2 in a quadruple-zeta one, in our DFT code (6 atoms): 6 s on 4 vCPUs (AMD EPYC).", "PBE0-D3(BJ) single points of the two unrelaxed fragments, in our DFT code (11 atoms): 20 s on 4 vCPUs (AMD EPYC)."]}